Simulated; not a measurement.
{"formula": "YRhPdGe2", "space_group": "I-4m2", "property": "band gap", "method": {"name": "HSE06, without phonons or spin–orbit coupling", "program": "dft", "known_error": "In our tests HSE06 closed several narrow gaps, of up to 0.3 eV, and an optical one of 0.75 eV. A zero can also be false where the real crystal has a lower symmetry."}, "caution": "The crystal's structure or ground state is in some doubt; see the notes after the results.", "values": {"band_gap_eV": 0.0}, "structure": {"cell": {"a": 4.138, "c": 10.345}, "sites": [["Y", "2a", 0, 0, 0], ["Rh", "2c", 0, 0.5, 0.25], ["Pd", "2d", 0, 0.5, 0.75], ["Ge", "4e", 0, 0, 0.3816]], "relaxed_in": "r²SCAN", "starting_structure": "a calculated one from the Open Quantum Materials Database"}, "ground_state": {"method": "r²SCAN", "program": "dft", "energy_above_hull_meV_per_atom": 39, "band_gap_eV": 0.0, "magnetic_order": "none"}, "notes_on_the_results": {"notes": ["The remaining notes are on the crystal's structure and ground state.", "Another structure of this formula, one built by analogy with a form of LaRhPdGe₂, in space group P4/nmm, lies 14 meV per atom below the crystal."]}, "run_times": {"this_property": ["HSE06 single point with band energies (5 atoms, 243 k-points, bands at 10 k-points): 27 s on 16 vCPUs (Intel Xeon)."]}}